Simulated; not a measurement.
{"formula": "Ga2TeSe2", "space_group": "I4_1md", "property": "point defect", "of": {"defect": "interstitial Se"}, "method": {"name": "r²SCAN+rVV10 supercell at one k-point, searched from several starting structures in PBEsol, corrected for its size, and set against HSE06's band edges", "program": "VASP 6.6.1, with our DFT code for the band edges and the permittivity, and pydefect 0.10.1 for the correction", "known_error": "This sort of defect wasn't checked systematically, but donors' levels deeper than 0.1 eV were 0.4 eV from measured ones on average, and anion vacancies' 0.6 eV; formation energies were 0.5 eV off for Schottky and Frenkel pairs, nearly all in halides, and a like calculation of neutral oxygen vacancies was 0.8 eV off."}, "notes": ["Charges from +2 to −2 were calculated, in a supercell of 50 atoms whose images lie 10.7 Å apart. There, at one mean-value k-point, away from Γ, VASP relaxed 18 defect structures with PBEsol, and then, with r²SCAN+rVV10, the best at each charge that the defect held. A relaxation stops, often at its first step in the second functional, once it is predicted to gain under 4 meV more in the first or 8 meV in the second, and that gain is counted. One that runs out of steps may have up to 50 meV left. The size correction (after Kumagai and Oba) uses a static permittivity of 7.8 to 9.5 by axis.", "The remaining notes are on the crystal's structure and ground state.", "The gap in r²SCAN+rVV10 is typically 20 to 30% too narrow, by our tests.", "With spin–orbit coupling a gap in r²SCAN+rVV10 is usually too narrow, so it needn't be nearer the real one than the gap without."], "caution": "Some of these results are doubtful; see the notes after them.", "values": {"host_band_gap_eV": 2.52, "stable_charges": [1, 0, -2], "further_charges_may_be_stable": true, "transition_levels": [{"charges": "+1/0", "above_valence_band_eV": 0.23, "below_conduction_band_eV": 2.29}, {"charges": "0/-2", "above_valence_band_eV": 2.11, "below_conduction_band_eV": 0.41}], "formation_energy_with_fermi_level_at_valence_band_top_eV": {"+2": 1.05, "+1": 0.81, "0": 1.04, "-1": 3.24, "-2": 5.27}, "formation_energy_with_fermi_level_in_mid_gap_eV": 1.04, "growth_for_these_energies": {"favours_the_defect": "most", "chemical_potentials_from_elements_at_0_K_eV": {"Se": -0.47}, "in_equilibrium_with": ["elemental Te", "solid Ga₂Se₃ from the Materials Project"]}, "opposite_growth": {"chemical_potentials_from_elements_at_0_K_eV": {"Se": -0.81}, "in_equilibrium_with": ["solid GaSe from the Materials Project", "solid GaTe from the Materials Project"], "adds_to_formation_energy_eV": 0.34}, "unpaired_electrons": {"+1": 1, "0": 0, "-2": 0}, "capture_of_a_carrier": {"charge_before": -2, "captures": "hole", "zero_phonon_line_eV": 2.03, "relaxation_energy_eV": 0.36, "mean_phonon_energy_meV": 17, "huang_rhys_factor": 21.5, "classical_barrier_to_nonradiative_capture_eV": 1.96, "emission_peak_if_radiative_eV": 1.67, "emission_width_at_300_K_eV": 0.33}}, "structure": {"cell": {"a": 7.279, "c": 10.672}, "sites": [["Ga", "8b", 0, 0.2252, 0], ["Te", "4a", 0, 0, 0.5994], ["Se", "8b", 0, 0.2497, 0.2256]], "relaxed_in": "r²SCAN+rVV10", "starting_structure": "a calculated one from the Materials Project"}, "ground_state": {"method": "r²SCAN+rVV10", "program": "our DFT code", "energy_above_hull_meV_per_atom": 0, "magnetic_order": "none"}, "notes_on_the_results": {"notes": ["Aligned by the mean electrostatic potential, HSE06's valence-band top lies 0.24 eV below r²SCAN+rVV10's, and its conduction-band bottom 0.27 eV above r²SCAN+rVV10's, whose gap is 2.01 eV with the supercell's settings. These values leave out spin–orbit coupling, which narrows the ground state's gap by 0.17 eV. Unless it is said below, a deep level stays put while those edges move, so its depth changes by that edge's shift.", "The level (0/−2) takes more than one electron at once, but there the charge −1 lies 0.09 eV higher, so near that a negative U isn't shown.", "At a charge of −2, it has 2 Ga at 2.45 to 2.49 Å and 1 Te at 2.93 Å, and one Te atom has moved 1.6 Å away from it. At a charge of 0, it has 1 Ga at 2.35 Å and 1 Te at 2.54 Å, and one Te atom has moved 1.1 Å away from it. At a charge of +1, with one unpaired electron and 75% of the atoms' spin on two Te, it has 1 Ga at 2.38 Å and 1 Te at 2.52 Å, and one Te atom has moved 1.1 Å away from it.", "At a charge of +2 it or the atoms near it can rearrange, but the best such structure that was found misses being stable by 0.24 eV where it comes nearest: it has 3 Te at 2.59 to 3.07 Å and 1 Se at 2.86 Å, and 3 Te atoms have moved 0.8 to 1.0 Å off their sites.", "From its element at 0 K, whatever else that would form, it costs 0.47 eV less.", "At a charge of −2 the defect can capture a hole from the valence-band top, which frees 2.03 eV. The atoms then move, by 5.3 amu^½ Å in mass-weighted distance, and give 0.36 eV to phonons, so the emission peaks at 1.67 eV. Of that relaxation, 0.06 eV is the correction for the cell's size, mostly for the ions' polarisation beyond it. The motion and its forces are only those within the cell. By the forces that set off that motion, the phonons' mean energy is 17 meV, and so the Huang–Rhys factor is 22. That makes the band 0.18 eV wide at half its height in the cold, and 0.33 eV at 300 K. The two states' parabolas cross 2.0 eV up, which is the classical barrier to capture without light. Any error in HSE06's gap passes into these energies. This capture is at the level (−1/−2), 2.03 eV above the valence-band top and 0.50 eV below the conduction-band bottom. That isn't among the levels above, since the state at a charge of −1 misses being stable by 0.09 eV where it comes nearest. In that state, with one unpaired electron and 68% of the atoms' spin on one Se and one Te, it has 2 Ga at 2.51 to 2.55 Å and 2 Te at 2.95 to 3.03 Å, and one Te atom has moved 1.3 Å away from it. Stiff modes rule the phonons' mean energy, so the Huang–Rhys factor is a lower bound. In our tests in GaN, this method's emission peaks were 0.15 to 0.9 eV too low.", "The level (+1/0) lies inside r²SCAN's own valence band, and would leave the gap if it moved with that edge to HSE06's. Each charge's spin was chosen at a k-point that splits degenerate levels, and in PBEsol unless another came close there, so a higher one may be the true one. Only its likeliest places were calculated, so a lower one may have been missed. Only the nearest neighbours are listed, so longer bonds may be left out. HSE06 often makes so wide a gap too narrow, by a few tenths of an eV or, in the widest, by over 2 eV, so levels may lie further from one edge or both than is given, and one just inside the true gap may be missed. The edges' error also passes into the formation energies of charged states, and of those with a shallow or localised carrier."]}, "run_times": {"this_property": ["Our DFT code, r²SCAN single point, 2 runs (10 atoms): 11 s (75 k-points) and 16 s (5×5×5 k-mesh) on 4 vCPUs (Intel Xeon 6975P-C).", "Our DFT code, r²SCAN single point with band energies, 3 runs (10 atoms, 75 k-points): from 13 s (bands at 4 k-points) to 23 s (bands at 43 k-points) on 4 vCPUs, summing to 56 s.", "Our DFT code, HSE06 single point with band energies (10 atoms, 75 k-points, bands at 1 k-point): 83 s on 16 vCPUs (AMD EPYC).", "Our DFT code, r²SCAN DFPT Γ-point phonons, permittivity and Born charges with their ground state (10 atoms, 75 k-points, further k-points of its own for the field's response): 49 s on 16 vCPUs (AMD EPYC).", "pydefect, finite-size charge corrections, 19 runs: 2 to 3 s each on 4 vCPUs, summing to 47 s.", "Its runs, timed or not, include those on the perfect crystal, and any on an element, but not those behind its hull of competing phases."]}}